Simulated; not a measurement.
{"formula": "C2H6N8O3", "space_group": "P-1", "property": "Bader charges", "method": {"name": "r²SCAN+rVV10, with Bader's analysis of the density", "program": "our DFT code", "known_error": "In our tests on over 100 crystals, our DFT code's and VASP's mean charges of an element differed by 0.01 e in the median, and by about 0.3 e at most, in perchlorates, where our DFT code's match a calculation with all the electrons."}, "notes": ["Sites are numbered by element in the order of the structure's list, and are given only where an element's atoms differ by 0.05 e or more.", "A Bader charge is not an oxidation state: in a salt it's usually smaller, and in an alloy it also counts how the atoms share the space.", "Our own script averages the atoms' charges, and gives any maximum of the density on a bond between two like atoms of a non-metal or metalloid to those atoms.", "The remaining notes are on the crystal's structure and ground state.", "In a crystal of molecules, the gap in r²SCAN+rVV10 was typically 35 to 45% narrower than by G₀W₀ in our tests."], "structure": {"cell": {"a": 5.876, "b": 7.514, "c": 8.205, "alpha": 79.47, "beta": 89.37, "gamma": 82.94}, "sites": [["C", "2i", 0.244, 0.0259, 0.3303], ["C", "2i", 0.2581, 0.5369, 0.8147], ["H", "2i", 0.2188, 0.2692, 0.8464], ["H", "2i", 0.2286, 0.3531, 0.0283], ["H", "2i", 0.2561, 0.4524, 0.5917], ["H", "2i", 0.2469, 0.6678, 0.012], ["H", "2i", 0.2891, 0.804, 0.8249], ["H", "2i", 0.2884, 0.6805, 0.5829], ["O", "2i", 0.2443, 1.0009, 0.0585], ["O", "2i", 0.2498, 0.0779, 0.7178], ["O", "2i", 0.2642, 0.7535, 0.246], ["N", "2i", 0.2103, 0.3789, 0.9033], ["N", "2i", 0.2278, 0.2492, 0.4537], ["N", "2i", 0.2284, 0.2064, 0.3041], ["N", "2i", 0.2438, 0.0901, 0.5624], ["N", "2i", 0.2511, 0.9203, 0.2022], ["N", "2i", 0.2546, 0.9461, 0.4895], ["N", "2i", 0.2826, 0.5546, 0.6517], ["N", "2i", 0.2832, 0.6762, 0.8903]], "relaxed_in": "r²SCAN+rVV10", "starting_structure": "a measured one from the Crystallography Open Database"}, "values": {"mean_charges_e": {"C": 1.66, "H": 0.49, "O": -0.52, "N": -0.59}, "charges_of_unlike_sites_e": {"C1": 1.47, "C2": 1.85, "O1": -0.46, "O2": -0.6, "O3": -0.49, "N1": -1.31, "N2": -0.1, "N3": -0.65, "N4": 0.29, "N5": 0.34, "N6": -0.68, "N7": -1.32, "N8": -1.31}, "mean_basin_volumes_Å3": {"C": 4.8, "H": 2.9, "O": 15.5, "N": 12.7}}, "ground_state": {"method": "r²SCAN+rVV10", "program": "our DFT code", "energy_above_hull_meV_per_atom": 398, "magnetic_order": "none"}, "run_times": {"this_property": ["Our DFT code, r²SCAN+rVV10 single point with Bader charges (38 atoms, 120 k-points): 23 s on 16 vCPUs (AMD EPYC)."]}}